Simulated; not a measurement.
{"material": "amorphous C₆₉H₃₁ at 2.540 g/cm³", "family": "covalent amorphous films", "design": {"base": "C", "second": "H", "second_percent": 31, "third": null, "third_percent": 0, "fourth": null, "fourth_percent": 0, "packing": 92}, "nominal_atomic_percent": {"C": 69.0, "H": 31.0}, "method": "One cell of this glass, which learned potentials quenched from the melt and DFT then relaxed. One cell's values scatter about the glass's. Springs hindered gas molecules from forming while it was hot, and where there is Si they also hinder any O from bonding to C or H. The density is an input. So fast a quench leaves far more dangling bonds than a real film has, and the composition may really crystallise or unmix. VASP then calculated the cells in r²SCAN+rVV10 at one k-point, without spin. A cell counts as relaxed if no force is over 0.15 eV/Å. A learned potential proposes how the ions follow a strain or a field, and directions in which it slides are pinned. That can leave one cell's modulus a fifth too high. The moduli are Voigt's averages, an upper bound. Neighbours are counted within 0.4 Å of the sum of their covalent radii but not across four-membered rings, and their means are over the atoms other than hydrogen. The mean bond length averages each kind of bond's median, and leaves out bonds to hydrogen. The formation energy is from the elements' crystals and molecules, whose runs had their own cutoff and k-meshes, with no correction. The electrons' responses are plain r²SCAN's. The spectrum is of independent electrons on a finer mesh, with the empty bands raised by HSE06's shift. The index is at 633 nm, from ε∞ in a finite field, with that spectrum's dispersion. A defect's absorption can pull a cell's index below √ε∞.", "check_against_measurements": {"summary": "Against measurements on deposited films, at their measured densities, this method's mean error, and its root-mean-square error in a change, were: Young's modulus 15% high and 31% (9 cases, and 4 with no value); index 31% high and 76% (10 cases, and 7 with no value); dielectric constant κ 4% low and 23% (13 cases, and 1 with no value). Over amorphous materials of all sorts, they were 1% high and 2% for 50 bond lengths, and 1% high and 13% for 53 coordination numbers. The index did no better than predicting no change. No formation energy or thermal conductivity was compared.", "properties": {"Young's modulus": {"bar": "missed, with an error in a change of 31%, against a bar of 22% and 143% for predicting no change", "least_change_taken_as_resolved": "37%"}, "dielectric constant κ": {"bar": "missed, with an error in a change of 23%, against a bar of 15% and 40% for predicting no change", "least_change_taken_as_resolved": "27%"}, "mean bond length": {"bar": "missed, with an error in a change of 2.7% among films, against a bar of 2% and 22% for predicting no change", "least_change_taken_as_resolved": "4%"}, "mean coordination number": {"bar": "missed, with an error in a change of 13% (15% among films), against a bar of 10% and 69% for predicting no change", "least_change_taken_as_resolved": "17%"}}, "failed": {"refractive index": "an error in a change of 76%, against a bar of 3.5% and 18% for predicting no change"}}, "atoms_in_the_cell": {"C": 89, "H": 40}, "density_g_per_cm3": 2.54, "youngs_modulus_gpa": 437.609, "mean_coordination": 3.64, "mean_bond_length_angstrom": 1.504, "formation_energy_ev_per_atom": 0.334, "pressure_gpa": 16.982, "bulk_modulus_gpa": 265.632, "shear_modulus_gpa": 178.553, "hse06_gap_between_levels_at_gamma_ev": 0.444, "failures": ["It gave no response to a field. Its ε∞ was very uneven or far too large, as a level in the gap can make it, and is left out."], "structure_from_the_learned_potential": {"cubic_cell_side_angstrom": 8.984, "positions_angstrom": {"C": [[1.731, 0.09, 2.743], [1.997, 8.334, 0.382], [2.693, 3.565, 4.656], [5.855, 7.392, 7.392], [5.461, 3.063, 0.883], [5.219, 4.322, 2.917], [0.094, 1.302, 4.221], [8.561, 3.098, 0.129], [6.49, 8.675, 1.197], [1.359, 7.904, 4.758], [1.362, 0.344, 1.278], [1.566, 4.197, 5.587], [3.404, 1.824, 1.533], [4.845, 7.262, 6.207], [7.94, 2.213, 3.851], [8.085, 7.075, 2.28], [7.012, 4.859, 1.308], [0.264, 0.675, 5.385], [1.359, 6.975, 0.357], [7.397, 4.077, 0.055], [4.821, 6.8, 3.687], [2.062, 4.275, 6.947], [2.464, 8.249, 6.654], [6.137, 3.381, 8.612], [2.648, 1.263, 5.439], [5.021, 2.435, 4.472], [5.237, 6.963, 8.71], [4.999, 5.39, 3.81], [0.33, 4.266, 3.402], [1.289, 1.511, 3.393], [0.907, 3.929, 0.079], [1.882, 2.762, 8.954], [1.187, 4.673, 1.31], [3.276, 8.74, 2.854], [1.776, 7.009, 6.923], [3.471, 1.717, 6.652], [3.771, 8.312, 6.309], [4.18, 2.468, 0.441], [6.064, 2.179, 2.111], [7.071, 6.635, 7.06], [4.228, 3.503, 5.251], [4.321, 5.856, 6.127], [1.349, 6.758, 5.599], [4.027, 0.675, 5.762], [1.927, 1.801, 1.139], [0.602, 5.577, 3.752], [3.208, 3.8, 7.443], [1.676, 0.146, 5.625], [7.51, 2.225, 2.418], [8.826, 0.478, 1.125], [6.052, 7.223, 0.996], [4.217, 3.062, 6.682], [8.875, 0.948, 7.643], [5.53, 0.627, 2.04], [6.5, 4.651, 5.46], [7.867, 8.589, 1.979], [0.95, 3.789, 2.3], [3.534, 7.23, 3.034], [4.073, 0.614, 1.99], [8.325, 0.252, 6.4], [1.535, 6.287, 8.053], [1.112, 7.917, 3.425], [8.588, 2.071, 1.448], [0.578, 6.691, 2.757], [5.715, 3.253, 7.313], [5.021, 4.876, 5.207], [3.213, 3.45, 8.867], [7.291, 5.707, 6.143], [6.815, 3.542, 6.382], [1.074, 4.86, 7.866], [6.825, 0.414, 6.298], [5.553, 7.556, 4.841], [2.451, 2.112, 4.248], [8.331, 0.165, 8.757], [5.091, 1.106, 4.916], [5.42, 2.968, 3.252], [1.144, 5.557, 5.0], [8.346, 2.333, 7.794], [6.122, 0.034, 4.917], [0.97, 2.35, 2.141], [8.702, 3.427, 4.311], [0.145, 3.52, 5.599], [1.518, 6.132, 1.595], [7.311, 6.351, 1.163], [6.844, 0.296, 8.841], [5.538, 4.461, 1.517], [8.155, 3.158, 6.585], [3.001, 6.202, 2.028], [6.134, 8.868, 7.556]], "H": [[7.506, 6.903, 3.194], [7.114, 2.095, 4.524], [5.012, 5.908, 8.632], [8.329, 5.557, 5.933], [7.563, 4.473, 2.166], [0.962, 0.883, 7.586], [3.556, 0.083, 3.86], [7.662, 4.793, 8.277], [1.67, 2.289, 8.015], [4.445, 1.696, 8.709], [1.966, 8.745, 8.367], [0.125, 4.918, 7.356], [7.31, 2.078, 7.945], [6.478, 6.991, 4.871], [2.951, 7.007, 3.932], [8.541, 8.115, 8.539], [3.549, 6.268, 1.097], [3.315, 5.905, 5.746], [3.319, 1.926, 3.643], [8.566, 8.184, 6.519], [4.888, 5.129, 0.996], [6.6, 1.334, 8.974], [6.912, 0.141, 4.196], [5.735, 0.211, 3.008], [7.876, 6.424, 0.247], [5.436, 6.959, 1.855], [2.762, 4.186, 3.774], [4.244, 5.461, 7.123], [3.242, 5.239, 2.452], [0.294, 7.153, 0.353], [7.801, 0.075, 2.947], [4.29, 7.491, 8.779], [5.153, 0.344, 7.635], [3.132, 1.32, 7.59], [3.182, 4.312, 0.549], [6.657, 1.476, 6.303], [3.482, 2.611, 2.303], [6.982, 4.499, 4.495], [7.982, 6.978, 7.513], [3.061, 8.287, 0.598]]}}, "structure_relaxed_by_dft": {"cubic_cell_side_angstrom": 8.984, "positions_angstrom": {"C": [[1.738, 0.102, 2.737], [2.018, 8.336, 0.384], [2.692, 3.575, 4.664], [5.854, 7.411, 7.4], [5.474, 3.05, 0.885], [5.186, 4.324, 2.913], [0.084, 1.305, 4.213], [8.561, 3.078, 0.132], [6.507, 8.67, 1.18], [1.351, 7.917, 4.747], [1.373, 0.351, 1.269], [1.575, 4.212, 5.598], [3.415, 1.82, 1.523], [4.837, 7.272, 6.219], [7.939, 2.213, 3.851], [8.095, 7.078, 2.283], [7.012, 4.851, 1.313], [0.238, 0.649, 5.363], [1.369, 6.984, 0.358], [7.402, 4.063, 0.06], [4.799, 6.792, 3.693], [2.071, 4.294, 6.956], [2.439, 8.256, 6.654], [6.151, 3.366, 8.607], [2.634, 1.272, 5.446], [5.021, 2.446, 4.475], [5.233, 6.983, 8.71], [4.973, 5.395, 3.809], [0.341, 4.27, 3.413], [1.286, 1.527, 3.395], [0.918, 3.91, 0.071], [1.895, 2.753, 8.951], [1.179, 4.672, 1.298], [3.274, 8.751, 2.88], [1.737, 7.023, 6.929], [3.457, 1.723, 6.641], [3.764, 8.32, 6.325], [4.191, 2.453, 0.433], [6.07, 2.192, 2.11], [7.073, 6.65, 7.075], [4.222, 3.516, 5.251], [4.325, 5.86, 6.147], [1.314, 6.767, 5.608], [4.03, 0.671, 5.77], [1.933, 1.799, 1.138], [0.609, 5.577, 3.755], [3.218, 3.823, 7.454], [1.667, 0.143, 5.619], [7.502, 2.212, 2.421], [8.835, 0.481, 1.116], [6.058, 7.219, 0.992], [4.213, 3.067, 6.681], [8.884, 0.943, 7.622], [5.53, 0.577, 2.021], [6.506, 4.682, 5.455], [7.876, 8.593, 1.968], [0.924, 3.805, 2.288], [3.532, 7.229, 3.005], [4.076, 0.592, 1.97], [8.311, 0.244, 6.393], [1.534, 6.281, 8.057], [1.135, 7.914, 3.414], [8.597, 2.049, 1.433], [0.595, 6.688, 2.74], [5.714, 3.252, 7.308], [5.027, 4.889, 5.213], [3.227, 3.444, 8.867], [7.293, 5.717, 6.162], [6.823, 3.566, 6.389], [1.072, 4.862, 7.871], [6.816, 0.429, 6.291], [5.534, 7.56, 4.86], [2.452, 2.117, 4.255], [8.351, 0.162, 8.744], [5.081, 1.118, 4.911], [5.426, 2.985, 3.248], [1.144, 5.562, 5.014], [8.353, 2.329, 7.79], [6.113, 0.033, 4.916], [0.966, 2.36, 2.136], [8.723, 3.444, 4.333], [0.15, 3.542, 5.616], [1.512, 6.147, 1.593], [7.316, 6.346, 1.164], [6.861, 0.295, 8.83], [5.533, 4.457, 1.503], [8.153, 3.183, 6.607], [3.011, 6.203, 1.986], [6.136, 8.886, 7.555]], "H": [[7.512, 6.912, 3.201], [7.111, 2.103, 4.525], [4.978, 5.932, 8.624], [8.328, 5.502, 6.006], [7.547, 4.476, 2.191], [0.973, 0.865, 7.566], [3.496, 0.062, 3.901], [7.676, 4.769, 8.271], [1.7, 2.266, 8.015], [4.465, 1.678, 8.704], [2.028, 8.742, 8.366], [0.122, 4.924, 7.353], [7.322, 2.077, 7.927], [6.459, 6.996, 4.905], [2.891, 6.985, 3.86], [8.569, 8.115, 8.526], [3.546, 6.265, 1.044], [3.302, 5.886, 5.805], [3.328, 1.922, 3.665], [8.527, 8.168, 6.519], [4.88, 5.119, 0.971], [6.63, 1.335, 0.003], [6.899, 0.124, 4.184], [5.711, 0.122, 2.982], [7.888, 6.416, 0.246], [5.432, 6.963, 1.846], [2.764, 4.187, 3.77], [4.284, 5.456, 7.145], [3.259, 5.24, 2.419], [0.303, 7.167, 0.335], [7.808, 0.086, 2.936], [4.298, 7.54, 8.787], [5.156, 0.367, 7.647], [3.147, 1.304, 7.579], [3.191, 4.287, 0.577], [6.67, 1.5, 6.297], [3.484, 2.587, 2.306], [6.968, 4.535, 4.483], [7.981, 6.978, 7.547], [3.075, 8.276, 0.651]]}}, "run_times": ["melt and quenches on learned NEPs in LAMMPS, and an anneal on PET-MAD-S 1.6, 6 runs (129 atoms): 9,433 to 9,803 s each on 4 vCPUs (AMD EPYC).", "r²SCAN+rVV10 relaxation in VASP, 5 runs (129 atoms): 426 to 722 s each on 16 vCPUs (AMD EPYC).", "r²SCAN response to a field in VASP, with no result, 2 runs: 44 to 55 s each on 16 vCPUs (Intel Xeon).", "r²SCAN+rVV10 elastic constants in VASP, 5 runs (129 atoms): 650 to 884 s each on 16 vCPUs (AMD EPYC, Intel Xeon).", "HSE06 levels in VASP, 4 runs (129 atoms): 90 to 423 s each on 16 vCPUs (AMD EPYC, Intel Xeon).", "r²SCAN optical spectrum in VASP, 4 runs (129 atoms): 236 to 652 s each on 16 vCPUs (AMD EPYC, Intel Xeon).", "r²SCAN response to a field in VASP, 2 runs (129 atoms): 819 to 1,237 s each on 16 vCPUs (AMD EPYC, Intel Xeon).", "r²SCAN+rVV10 force constants in VASP, 2 runs (129 atoms): 536 to 716 s each on 16 vCPUs (AMD EPYC, Intel Xeon)."]}